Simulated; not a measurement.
{"formula": "MgGa2O4", "space_group": "R3m", "property": "spin–orbit splittings at the band edges", "method": {"name": "r²SCAN with spin–orbit coupling", "program": "dft", "known_error": "In our tests on 11 semiconductors with no atom heavier than tellurium, r²SCAN's split-off energies were typically 5% under the measured ones (in Carrier and Wei, arXiv:cond-mat/0403409), while its gaps are usually too narrow, and its spin splittings have had only one test against measurement (Sakano et al., arXiv:1205.3005)."}, "notes": ["The bands, and so the gap, were made self-consistent with spin–orbit coupling, with no atom moved.", "The remaining notes are on the crystal's structure and ground state.", "The gap in r²SCAN is typically 20 to 30% too narrow, by our tests."], "caution": "The crystal's structure or ground state is in some doubt; see the notes after the results.", "structure": {"cell": {"a": 5.879, "c": 14.365}, "sites": [["Mg", "3a", 0, 0, 0], ["Mg", "3a", 0, 0, 0.377], ["Ga", "3a", 0, 0, 0.6184], ["Ga", "9b", 0.1707, 0.8293, 0.8304], ["O", "3a", 0, 0, 0.2402], ["O", "3a", 0, 0, 0.7531], ["O", "9b", 0.1544, 0.8456, 0.0893], ["O", "9b", 0.1753, 0.8247, 0.5762]], "relaxed_in": "r²SCAN", "starting_structure": "a calculated one from the Materials Project"}, "values": {"r²SCAN_gap_without_the_coupling_eV": 3.31, "r²SCAN_gap_with_the_coupling_eV": 3.31, "valence_top_at": "Γ", "conduction_bottom_at": "Γ", "valence_spin_splitting_meV": 0, "valence_spin_splitting_coefficient_α_eV_Å": "under 0.05", "conduction_spin_splitting_meV": 0, "conduction_spin_splitting_coefficient_α_eV_Å": "under 0.05"}, "ground_state": {"method": "r²SCAN", "program": "dft", "energy_above_hull_meV_per_atom": 33, "magnetic_order": "none"}, "notes_on_the_results": {"notes": ["Without the coupling, neither edge is a threefold level that lies clear of the other bands, so no split-off energy is given.", "Spins at the valence edge: the band's two branches lie within 1 meV of each other. Near Γ they have no splitting that is linear in k, or one with a coefficient under 0.05 eV Å.", "Spins at the conduction edge: the band's two branches lie within 1 meV of each other. Near Γ they have no splitting that is linear in k, or one with a coefficient under 0.05 eV Å. The fit gives about 0.008, which is too small to be resolved here.", "The remaining notes are on the crystal's structure and ground state.", "The crystal lies 33 meV per atom above another structure of this formula, one from OQMD in space group P4_122."]}, "run_times": {"this_property": ["r²SCAN+SOC single point with band energies (14 atoms, 4×4×4 k-mesh, with a search for the band edges over many further k-points): 23 s on 16 vCPUs (AMD EPYC)."]}}